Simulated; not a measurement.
{"formula": "Ca3SmSb3", "space_group": "Cc", "property": "refractive index and optical absorption", "method": {"name": "r²SCAN+rVV10 by independent particles, moved to HSE06's gap, without excitons, local fields, phonons or spin–orbit coupling", "program": "our DFT code", "known_error": "We have no test with 4f electrons held in the core, and in our tests on 54 other crystals with direct gaps over 1.2 eV, it missed the refractive index measured below the gap by 3% on average."}, "notes": ["The 4f electrons of Sm are held in the core, so every transition from or to them is missing, and the real crystal can absorb light below these onsets.", "The onsets share the error of HSE06's gap. In our tests on six semiconductors with 4f electrons in the core, HSE06's gap was narrower than the measured one, mostly an edge of absorption, by 0.35 eV on average and by up to 0.6.", "The remaining notes are on the crystal's structure and ground state.", "Sm is calculated as trivalent, with its 4f electrons held in the core, so their moment and levels are left out. Its PAW file is pslibrary's, regenerated with an added f projector that was set by agreement with VASP.", "Sm's empty 4f level may really lie below the conduction band, and narrow the gap.", "Without spin–orbit coupling, a narrow gap in r²SCAN+rVV10 of a compound of Sb, Te, Hg or Tl can be too wide as well as too narrow.", "With spin–orbit coupling a gap in r²SCAN+rVV10 is usually too narrow, so it needn't be nearer the real one than the gap without.", "The ground state's values with spin–orbit coupling are our DFT code's without it, plus the changes that VASP finds in r²SCAN, since our DFT code can't add it with our PAW files that hold 4f electrons in the core."], "caution": "Some of these results are doubtful; see the notes after them.", "values": {"refractive_index_at_long_wavelengths": 3.52, "electronic_permittivity": 12.4, "refractive_index_at_589_nm": 3.87, "refractive_index_at_589_nm_by_polarisation": {"at 56° from a": 3.8, "along b": 3.97, "at 21° from c": 3.84}, "birefringence_at_long_wavelengths": 0.092, "birefringence_at_589_nm": 0.179, "abbe_number": null, "onset_of_direct_absorption_at_1_per_μm_eV": 1.18, "onset_above_band_gap_eV": 0.32, "onset_of_direct_absorption_at_10_per_μm_eV": 1.55, "direct_absorption_at_589_nm_per_μm": 33, "efficiency_of_an_ideal_solar_cell_0.5_μm_thick_by_direct_absorption_percent": 21.5}, "structure": {"cell": {"a": 9.426, "b": 13.261, "c": 8.18, "beta": 125.12}, "sites": [["Ca", "4a", 0, 0.0007, 0], ["Ca", "4a", 0.101, 0.2484, 0.2128], ["Ca", "4a", 0.3143, 0.1794, 0.8488], ["Sm", "4a", 0.0683, 0.4277, 0.854], ["Sb", "4a", 0.2439, 0.3784, 0.605], ["Sb", "4a", 0.3138, 0.0614, 0.4808], ["Sb", "4a", 0.4291, 0.311, 0.2253]], "relaxed_in": "r²SCAN+rVV10", "starting_structure": "a guess, made by putting other elements into another crystal's structure, and relaxing or resizing it with learned potentials"}, "ground_state": {"method": "r²SCAN+rVV10", "program": "our DFT code", "energy_above_hull_meV_per_atom": 0, "magnetic_order_without_4f_moments": "none"}, "notes_on_the_results": {"notes": ["Every transition is moved up by 0.26 eV, which makes the least direct gap 1.13 eV, as in HSE06. The band gap in HSE06 is 0.86 eV, and without phonons nothing is absorbed between the two.", "The transition across r²SCAN+rVV10's least direct gap, at Γ, is allowed: its Kane energy 2|p|²/m is 1.11 eV, as a mean over polarisations. Another strong transition lies only 0.10 eV higher, and isn't counted.", "The polarisations' onsets lie close together: their spread, from where one reaches 1 per μm to where all do, is 0.05 eV.", "Up to 8 eV, the mean ε₂, smoothed by 0.1 eV, has a peak of 14 at 2.5 eV.", "Light of 589 nm lies above the direct gap, so the index there is the real part of a complex one, which we haven't tested and which can change fast with the wavelength. The mean index doesn't rise from 656 nm to 486, where it is 4.26 and 3.53, so it has no Abbe number.", "Sunlight (AM1.5G) offers 52.2 mA/cm² above the band gap of 0.86 eV, of which a film 500 nm thick on a mirror, with no reflection at its front, absorbs 41.3 by direct transitions. With only the radiative loss of a perfect absorber with that gap, a film's efficiency would be 21.5%.", "Spin–orbit coupling, which is left out, narrows the least direct gap by an estimated 0.18 eV, and may move the onsets by as much.", "The remaining notes are on the crystal's structure and ground state.", "The ground state's band edges weren't searched for again with spin–orbit coupling, so its gap with that may be too wide."]}, "run_times": {"this_property": ["Our DFT code, HSE06 single point with band energies (14 atoms, 32 k-points, bands at 2 k-points): 98 s on 32 vCPUs (Intel Xeon).", "Our DFT code, r²SCAN+rVV10 single point with independent-particle optics (14 atoms, 90 k-points, 200 bands, k·p interpolation between the k-points): 2.0 min on 16 vCPUs (Intel Xeon).", "Our DFT code, r²SCAN+rVV10 single point with independent-particle optics (14 atoms, 90 k-points, 1 k-point for the optics, 63 empty bands): 62 s on 16 vCPUs (Intel Xeon).", "Together these used 1.7 vCPU-hours."]}}